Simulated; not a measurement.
{"formula": "MgCu5Zn4", "space_group": "P4/mmm", "property": "electric field gradients and quadrupole couplings", "method": {"name": "r²SCAN", "program": "dft", "known_error": "In our tests on 74 crystals, 83 quadrupole couplings of various elements lay typically 10% from the measured ones, and within 25% four times in five, though small ones can be far off."}, "caution": "Some of these results are doubtful; see the notes after them.", "structure": {"cell": {"a": 2.967, "c": 14.719}, "sites": [["Mg", "1a", 0, 0, 0], ["Cu", "1d", 0.5, 0.5, 0.5], ["Cu", "2h", 0.5, 0.5, 0.1168], ["Cu", "2h", 0.5, 0.5, 0.3071], ["Zn", "2g", 0, 0, 0.2098], ["Zn", "2g", 0, 0, 0.4036]], "relaxed_in": "r²SCAN", "starting_structure": "a calculated one from the Alexandria database"}, "values": {"sites": null}, "ground_state": {"method": "r²SCAN", "program": "dft", "energy_above_hull_meV_per_atom": 33, "magnetic_order": "none"}, "notes_on_the_results": {"notes": ["The gradients are for atoms at rest. Vzz is the tensor's principal value of largest size, in 10²¹ V/m², and η its asymmetry. C_Q is the size of eQVzz/h, for ⁶³Cu, which has spin 3/2 and Q = −220 mb (Stone, IAEA, INDC(NDS)-0833, 2021). A site's number counts its element's sites in the structure's order. None is given as a value, since a gradient at Cu didn't settle.", "At Cu1, Vzz = −0.76 along c and η = 0, so ⁶³Cu has C_Q = 4.05 MHz and its NQR line at 2.03 MHz. A coarser mesh of k-points changes it by 12%.", "The gradient at Cu2 didn't settle, since its Vzz of about +0.14 changes by 0.06 on a coarser mesh of k-points.", "At Cu3, Vzz = −0.71 along c (towards a neighbouring Cu) and η = 0, so ⁶³Cu has C_Q = 3.80 MHz and its NQR line at 1.90 MHz. A coarser mesh of k-points changes it by 17%.", "By Löwdin's projections, Cu1's d orbitals hold 9.82 electrons, and dxy + dx²−y² − (dxz + dyz)/2 − dz² is 0.00, with z along the axis of Vzz; Cu3's d orbitals hold 9.82 electrons, and dxy + dx²−y² − (dxz + dyz)/2 − dz² is 0.00, with z along the axis of Vzz. These counts move charge from anions to cations, so they compare only between sites with like neighbours, and to about 0.03 electron. A positive imbalance makes Vzz more positive, but uneven p orbitals, which aren't counted, often outweigh it.", "Vzz at other sites: Mg −0.01, Zn1 under 0.005 in size, Zn2 −0.30.", "At another element's site that isn't called unsure, a coarser mesh of k-points may change the gradient by up to a quarter, or by 0.04 × 10²¹ V/m² where it is small."]}, "run_times": {"this_property": ["r²SCAN single point with electric field gradients (10 atoms, 3,136 k-points): 23 s on 16 vCPUs (AMD EPYC).", "r²SCAN single point with electric field gradients (10 atoms, 1,350 k-points): 53 s on 4 vCPUs (AMD EPYC).", "r²SCAN single point (10 atoms, 676 k-points): 35 s on 4 vCPUs (AMD EPYC).", "Together these used 12 vCPU-minutes."]}}